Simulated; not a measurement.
{"formula": "CeCoSi", "space_group": "P4/nmm", "property": "orbital make-up of the electronic states", "method": {"name": "r²SCAN, with Löwdin's projections of the states", "program": "our DFT code", "known_error": "In our tests on 61 crystals, our DFT code and VASP agreed within 0.05 eV on a centre and 1 point on a share nine times in ten, but another choice of orbitals often changes a share by 10 to 60% of itself, and typically moves a centre by 0.1 eV, or by 0.3 for an early metal's d and 0.7 for a metal's p."}, "notes": ["Our DFT code projects the states on free atoms' orbitals, made orthogonal by Löwdin's method, and our own script averages over energy, so counts and shares are approximate.", "A shell's centre is the mean energy of the middle 80% of its filled states, over all its element's atoms, and its marks are the means around their 10% and 90% points. Its count includes its share of the bonds, so a formally empty shell has one too.", "Energies are from the Fermi level, and states are counted down to −12 eV, or −17 for Ce 5d and Si 3p. A shell may have gaps between its marks, so its centre is a mean and needn't be a level. Weight in a distant band can pull a mark far out, and the centre too.", "Densities of states are of both spins, and are converged to about 5%, except beside narrow peaks and in dips. Those at the Fermi level are averaged over about 0.1 eV, so beside a steep edge they take in its tail.", "The rest of the states lies in shells that aren't named, such as most elements' outer s, or in no orbital, as between the atoms. Most metals' empty p shells aren't projected on, so their neighbours' counts and shares take in part of that weight.", "The d shell of Ce is wide enough to take in part of the neighbours' states, so its weight in the filled states and at the Fermi level can be too high.", "These states are calculated without spin–orbit coupling, which would split Ce 4f.", "The remaining notes are on the crystal's structure and ground state.", "r²SCAN leaves the 4f electron of trivalent Ce at the Fermi level, which can make an insulator a metal. A partly filled 4f shell has several states in r²SCAN, and a calculation can end in one that is up to 0.1 eV per atom above the lowest.", "r²SCAN can give a metal moments that are too large, or that the real one lacks, and can choose the wrong order."], "caution": "The crystal's structure or ground state is in some doubt; see the notes after the results.", "structure": {"origin_choice": 2, "cell": {"a": 4.039, "c": 6.827}, "sites": [["Ce", "2c", 0.25, 0.25, 0.3171], ["Co", "2a", 0.75, 0.25, 0], ["Si", "2c", 0.25, 0.25, 0.831]], "relaxed_in": "r²SCAN", "starting_structure": "a calculated one from the Materials Project"}, "values": {"filled_shells": {"Ce 5d": {"electrons_per_atom": 2.5, "centre_eV": -2.12, "lower_mark_eV": -6.5, "upper_mark_eV": -0.4}, "Ce 4f": {"electrons_per_atom": 1.1, "centre_eV": -0.5, "lower_mark_eV": -2.0, "upper_mark_eV": -0.1}, "Co 3d": {"electrons_per_atom": 7.9, "centre_eV": -2.05, "lower_mark_eV": -3.7, "upper_mark_eV": -0.8}, "Si 3p": {"electrons_per_atom": 2.9, "centre_eV": -2.97, "lower_mark_eV": -4.6, "upper_mark_eV": -0.9}}, "states_at_the_fermi_level_per_eV_per_atom": 0.89, "mean_states_per_eV_per_atom_in_ranges_from_the_fermi_level": {"−1.5 to 0 eV": 1.2, "−0.3 to 0 eV": 0.95, "0 to 0.3 eV": 0.95, "0 to 1.5 eV": 2.8}, "shares_at_the_fermi_level_percent": {"Ce 4f": 48, "Ce 5d": 19, "Co 3d": 16, "Si 3p": 11, "the rest": 6}, "states_at_the_fermi_level_per_eV_per_atom_of_its_element": {"Ce 5d": 0.5, "Ce 4f": 1.27, "Co 3d": 0.43, "Si 3p": 0.28}}, "ground_state": {"method": "r²SCAN", "program": "our DFT code", "energy_above_hull_meV_per_atom": 0, "magnetic_order": "ferrimagnetic"}, "notes_on_the_results": {"notes": ["Within 1.5 eV of the Fermi level the density of states, per eV and atom and averaged over about 0.1 eV, is highest (5.76) at +1.20 eV. Within 1.5 eV of the Fermi level it is lowest (0.85) at +0.10 eV.", "The remaining notes are on the crystal's structure and ground state.", "Learned potentials relaxed some other structures of this formula and put them higher, and DFT didn't calculate them, so one may still be lower."]}, "run_times": {"this_property": ["Our DFT code, r²SCAN single point with density of states (6 atoms, 405 k-points, 2,560-point k-mesh for the density of states, spin-polarised): 17 s on 16 vCPUs (AMD EPYC)."]}}